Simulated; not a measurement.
{"formula": "Na3MnSiO4(CO3)", "space_group": "P2_1/m", "property": "band gap", "method": {"name": "HSE06, without phonons or spin–orbit coupling", "program": "dft", "known_error": "In our tests on 44 magnetic insulators of 3d metals, HSE06 missed the measured gap, mostly an edge of absorption, by 0.7 eV on average, and was usually too wide."}, "notes": ["Whether the gap is direct is judged in the zone of the magnetic cell, which is twice as large as the crystal's primitive cell and folds its bands.", "Excitations within a partly filled d shell can absorb light far below this gap.", "The remaining notes are on the crystal's structure and ground state.", "r²SCAN+U can choose the wrong magnetic order, or give one to a crystal that really has none."], "values": {"band_gap_eV": 3.36, "gap_type": "indirect", "least_direct_gap_eV": 3.52, "sizes_of_the_largest_moments_within_atomic_spheres_μB": {"Mn": 3.29}}, "structure": {"cell": {"a": 5.186, "b": 6.398, "c": 9.046, "beta": 90.67}, "sites": [["Na", "2e", 0.2208, 0.25, 0.0942], ["Na", "4f", 0.2591, 0.5045, 0.7371], ["Mn", "2e", 0.7822, 0.25, 0.6466], ["Si", "2e", 0.312, 0.25, 0.427], ["C", "2e", 0.7186, 0.25, 0.945], ["O", "2e", 0.162, 0.25, 0.5804], ["O", "2e", 0.4917, 0.25, 0.8896], ["O", "2e", 0.6267, 0.25, 0.4572], ["O", "2e", 0.7604, 0.25, 0.0847], ["O", "2e", 0.9177, 0.25, 0.8578], ["O", "4f", 0.249, 0.0485, 0.3201]], "relaxed_in": "r²SCAN+U (U = 1.7 eV on Mn)", "starting_structure": "a calculated one from the Materials Project"}, "ground_state": {"method": "r²SCAN+U", "program": "dft", "energy_above_hull_meV_per_atom": 0, "band_gap_eV": 1.83, "magnetic_order": "antiferromagnetic"}, "run_times": {"this_property": ["HSE06 single point with band energies (52 atoms, 18 k-points, bands at 6 k-points, spin-polarised): 54 s on 32 vCPUs (AMD EPYC)."]}}